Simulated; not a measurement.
{"formula": "W2P3", "space_group": "C2/m", "property": "electric field gradients and quadrupole couplings", "method": {"name": "r²SCAN", "program": "dft", "known_error": "In our tests on 74 crystals, 83 quadrupole couplings of various elements lay typically 10% from the measured ones, and within 25% four times in five, though small ones can be far off."}, "notes": ["The gradients are for atoms at rest. Vzz is the tensor's principal value of largest size. A site's number counts its element's sites in the structure's order.", "Spin–orbit coupling is left out, which can move the gradients at and beside W. In our tests it moved some heavy elements' by next to nothing, and Bi's in Bi₂Se₃ by over half.", "We haven't compared a gradient at W1 and W2 with measurement, so the known error doesn't cover it."], "caution": "Some of these results are doubtful; see the notes after them.", "values": {"sites": {"W1": {"Vzz_1e21_V_per_m2": 16.0, "asymmetry": 0.49}, "W2": {"Vzz_1e21_V_per_m2": -22.5, "asymmetry": 0.79}, "P1": {"Vzz_1e21_V_per_m2": -4.06, "asymmetry": 0.17, "Vzz_axis": "towards a neighbouring W"}, "P2": {"Vzz_1e21_V_per_m2": -3.28, "asymmetry": 0.83, "Vzz_axis": "at 45° to its shortest bond (to W)"}, "P3": {"Vzz_1e21_V_per_m2": 4.32, "asymmetry": 0.48, "Vzz_axis": "towards a neighbouring P"}}}, "structure": {"cell": {"a": 12.721, "b": 3.218, "c": 9.255, "beta": 124.77}, "sites": [["W", "4i", 0.146, 0, 0.3628], ["W", "4i", 0.2497, 0, 0.132], ["P", "4i", 0.0903, 0, 0.8171], ["P", "4i", 0.375, 0, 0.459], ["P", "4i", 0.4011, 0, 0.8767]], "relaxed_in": "r²SCAN", "starting_structure": "a calculated one from the Alexandria database"}, "ground_state": {"method": "r²SCAN", "program": "dft", "energy_above_hull_meV_per_atom": 24, "magnetic_order": "none"}, "notes_on_the_results": {"notes": ["By Löwdin's projections, P1's p orbital along the axis of Vzz holds 1.26 electrons, and the two across it 1.14 each on average; P2's p orbital along the axis of Vzz holds 1.22 electrons, and the two across it 1.15 each on average; P3's p orbital along the axis of Vzz holds 1.06 electrons, and the two across it 1.23 each on average. These counts move charge from anions to cations, so they compare only between sites with like neighbours, and to about 0.03 electron. In our tests an imbalance of under 0.2 electron followed the gradient poorly.", "At W1 and W2, a coarser mesh of k-points may change the gradient by up to a quarter, or by 0.04 × 10²¹ V/m² where it is small.", "Where the asymmetry is near 1, Vzz's sign and axis say little."]}, "run_times": {"this_property": ["r²SCAN single point with electric field gradients, 2 runs (10 atoms): 15 s (1,176 k-points) and 23 s (2,673 k-points) on 16 vCPUs (AMD EPYC).", "r²SCAN single point (10 atoms, 640 k-points): 11 s on 16 vCPUs (AMD EPYC).", "Together these used 13 vCPU-minutes."]}}